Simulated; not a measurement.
{"formula": "Sc8Co2Al", "space_group": "C2/m", "property": "altermagnetism and spin splitting", "method": {"name": "r²SCAN", "program": "dft", "known_error": "Its classing of a given order agreed with a second analysis for all 137 antiferromagnets in our tests, so it is as sure as the calculated order and structure."}, "notes": ["In the calculated order, spins are opposed in all of the Co–Co pairs at 4.36 Å and in none at 4.59 Å. The real crystal's pattern can be another.", "The remaining notes are on the crystal's structure and ground state.", "r²SCAN puts the magnetic metals Cr, Fe and Co too low in energy beside many of their compounds, so one that has been made can seem unstable, most of all where that element is among its competing phases.", "r²SCAN can give a metal moments that are too large, or that the real one lacks, and can choose the wrong order."], "caution": "The crystal's structure or ground state is in some doubt; see the notes after the results.", "values": {"is_altermagnet": false, "largest_spin_moment_within_a_sphere_μB": 0.74}, "structure": {"cell": {"a": 8.179, "b": 12.222, "c": 4.763, "beta": 103.21}, "sites": [["Sc", "4g", 0, 0.2495, 0], ["Sc", "4i", 0.3811, 0, 0.1954], ["Sc", "8j", 0.1941, 0.131, 0.5748], ["Co", "4h", 0, 0.3121, 0.5], ["Al", "2a", 0, 0, 0]], "relaxed_in": "r²SCAN", "starting_structure": "a calculated one from the Alexandria database"}, "ground_state": {"method": "r²SCAN", "program": "dft", "energy_above_hull_meV_per_atom": 98, "magnetic_order": "antiferromagnetic", "kind_of_order_is_decided_in_this_method": false}, "notes_on_the_results": {"notes": ["It isn't an altermagnet, since a translation takes one spin's atoms to the other's, which makes the two spins' bands the same at every k-point. None of the orders that were searched is one.", "The remaining notes are on the crystal's structure and ground state.", "The magnetic order is undecided, since the lowest states are too close to rank with confidence."]}}